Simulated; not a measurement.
{"series": "Exchange of hydroxide, oxide or water for C₉H₇NO, to give Mo(VI) with 1 × 8-hydroxyquinolinate, at a net charge of q", "what_changes": "the net charge q, by protons", "about": "These values are gathered from the members' own records, and the series may have further members that aren't given here. A pair of members is compared in the methods that have both. The methods disagree on it if two put it in opposite orders, each by more than any stated margin, and it's otherwise too close to tell if one is within that margin. Signs are counted likewise. A percentage is null where the mean size is within the margin. Agreement between methods doesn't show that they're right.", "quantities": [{"quantity": "log₁₀ K of exchange, with 12 outer waters", "methods_and_checks": ["Single points in def2-TZVPD and SMD water, with any CCSD(T) in a local approximation (DLPNO) and near its basis limit, on B3LYP-D4's structures and vibrations of the lowest forms that a learned potential proposed, at 25 °C. Any CCSD(T) has ωB97M-V's outer waters. All methods share their arrangements, which scatter by about 6 kJ/mol a solute, so small differences between members may be chance. We found too few measured constants of this sort to check it. As a rough guide, this is the check of our binding constants. Against 553 binding constants that were measured, or follow from measured constants, ωB97M-V's values with 12 outer waters were 2.5 powers of ten off on average (50% of their mean size), with a mean error of +1.8."], "members": [{"member": "q = 0", "note": "[MoO₂(OH)₂(H₂O)] + C₉H₇NO ⇌ [MoO₂(C₉H₆NO)(OH)(H₂O)] + H₂O.", "ωB97M-V": 9.1, "PBE0-D3(BJ)": 7.1, "r²SCAN-D4": 7.0}, {"member": "q = −1", "note": "[MoO₃(OH)]⁻ + C₉H₇NO ⇌ [MoO₃(C₉H₆NO)(H₂O)]⁻.", "ωB97M-V": 5.5, "PBE0-D3(BJ)": 3.2, "r²SCAN-D4": 5.1}, {"member": "q = −2", "note": "[MoO₄]²⁻ + C₉H₇NO ⇌ [MoO₃(C₉H₆NO)(OH)]²⁻.", "ωB97M-V": 0.3, "PBE0-D3(BJ)": -3.2, "r²SCAN-D4": -0.9}], "agreement": {"margin": 0.5, "all methods": {"on_each_member's_sign": {"agree": 2, "disagree": 0, "too_close_to_tell": 1}, "on_each_pair's_order": {"agree": 3, "disagree": 0}}, "PBE0-D3(BJ) against ωB97M-V": {"on_each_member's_sign": {"agree": 2, "disagree": 0, "too_close_to_tell": 1}, "on_each_pair's_order": {"agree": 3, "disagree": 0}, "mean_difference": -2.6, "mean_absolute_difference_as_percent_of_the_mean_size": 52.3, "mean_absolute_difference_in_changes_between_members_as_percent_of_their_mean_size": 17.0}, "r²SCAN-D4 against ωB97M-V": {"on_each_member's_sign": {"agree": 2, "disagree": 0, "too_close_to_tell": 1}, "on_each_pair's_order": {"agree": 3, "disagree": 0}, "mean_difference": -1.23, "mean_absolute_difference_as_percent_of_the_mean_size": 24.8, "mean_absolute_difference_in_changes_between_members_as_percent_of_their_mean_size": 19.3}}}, {"quantity": "log₁₀ K of exchange, with no outer waters", "methods_and_checks": ["Single points in def2-TZVPD and SMD water, with any CCSD(T) in a local approximation (DLPNO) and near its basis limit, on B3LYP-D4's structures and vibrations of the lowest forms that a learned potential proposed, at 25 °C. Each species' form was chosen by ωB97M-V, allowing for outer waters, and so needn't be its lowest without them, or in another method. We found too few measured constants of this sort to check it. As a rough guide, this is the check of our binding constants. Against 553 binding constants that were measured, or follow from measured constants, ωB97M-V's values with no outer waters were 9.3 powers of ten off on average (185% of their mean size), with a mean error of +9.3."], "members": [{"member": "q = 0", "note": "[MoO₂(OH)₂(H₂O)] + C₉H₇NO ⇌ [MoO₂(C₉H₆NO)(OH)(H₂O)] + H₂O.", "ωB97M-V": 5.5, "PBE0-D3(BJ)": 5.9, "r²SCAN-D4": 6.3, "LC-ωPBE-D3(BJ)": 6.6}, {"member": "q = −1", "note": "[MoO₃(OH)]⁻ + C₉H₇NO ⇌ [MoO₃(C₉H₆NO)(H₂O)]⁻.", "ωB97M-V": -1.4, "PBE0-D3(BJ)": -1.8, "r²SCAN-D4": 0.1, "LC-ωPBE-D3(BJ)": -1.2}, {"member": "q = −2", "note": "[MoO₄]²⁻ + C₉H₇NO ⇌ [MoO₃(C₉H₆NO)(OH)]²⁻.", "ωB97M-V": -6.3, "PBE0-D3(BJ)": -7.3, "r²SCAN-D4": -4.7, "LC-ωPBE-D3(BJ)": -6.4}], "agreement": {"margin": 0.5, "all methods": {"on_each_member's_sign": {"agree": 2, "disagree": 0, "too_close_to_tell": 1}, "on_each_pair's_order": {"agree": 3, "disagree": 0}}, "PBE0-D3(BJ) against ωB97M-V": {"on_each_member's_sign": {"agree": 3, "disagree": 0}, "on_each_pair's_order": {"agree": 3, "disagree": 0}, "mean_difference": -0.333, "mean_absolute_difference_as_percent_of_the_mean_size": 13.6, "mean_absolute_difference_in_changes_between_members_as_percent_of_their_mean_size": 11.9}, "r²SCAN-D4 against ωB97M-V": {"on_each_member's_sign": {"agree": 2, "disagree": 0, "too_close_to_tell": 1}, "on_each_pair's_order": {"agree": 3, "disagree": 0}, "mean_difference": 1.3, "mean_absolute_difference_as_percent_of_the_mean_size": 29.5, "mean_absolute_difference_in_changes_between_members_as_percent_of_their_mean_size": 6.8}, "LC-ωPBE-D3(BJ) against ωB97M-V": {"on_each_member's_sign": {"agree": 3, "disagree": 0}, "on_each_pair's_order": {"agree": 3, "disagree": 0}, "mean_difference": 0.4, "mean_absolute_difference_as_percent_of_the_mean_size": 10.6, "mean_absolute_difference_in_changes_between_members_as_percent_of_their_mean_size": 10.2}}}, {"quantity": "the product's shortest bond from the centre to that ligand, in Å", "methods_and_checks": ["B3LYP-D4 in C-PCM water, with no outer waters. Each species' form was chosen by ωB97M-V, allowing for outer waters, and so needn't be its lowest without them, or in another method."], "members": [{"member": "q = 0", "note": "In [MoO₂(C₉H₆NO)(OH)(H₂O)].", "B3LYP-D4": 2.001}, {"member": "q = −1", "note": "In [MoO₃(C₉H₆NO)(H₂O)]⁻.", "B3LYP-D4": 2.113}, {"member": "q = −2", "note": "In [MoO₃(C₉H₆NO)(OH)]²⁻.", "B3LYP-D4": 2.208}]}]}